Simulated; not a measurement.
{"fragment": "H2", "formula": "H2", "covered_by": "Cl*, 16 in the cell, or 11.4 a nm²", "face": "Al₃Ti(110)", "about": "Part of a network of reactions for the thermal atomic layer deposition of Al3Ti on itself. The slab was cut from the crystal at rev-vdW-DF2's lattice (a = 3.833, c = 8.610 Å), and is 8.1 Å thick, with its lowest 57% of atoms held and Al outermost. In rev-vdW-DF2 it had the lowest surface energy of 23 endings of 9 low-index faces that aren't polar, each in its smallest cell, at chemical potentials midway between those of the film's equilibria with its two neighbouring solids. In rev-vdW-DF2's tests of this slab with Cl, CO and an adatom, a finer k-mesh than the energies' moved an energy of adsorption by up to 0.03 eV (1.9%), a wider cell (where the site was the same) by 0.007 eV (0.5%), and more held layers by 0.07 eV (4.5%), where the percentages are of those energies' mean size.", "method": "Plane-wave PAW DFT in our DFT code. rev-vdW-DF2 made the structures and vibrations, from starts that learned potentials proposed, and r²SCAN+rVV10, optB88-vdW and RPBE are single points on those structures. optB88-vdW is close kin to rev-vdW-DF2, so their agreement shows little. RPBE has no dispersion, so it binds large fragments too weakly, to the slab and to each other. A star marks what is adsorbed. Energies are electronic, with no zero-point energy unless they say so. PET-MAD ran with D3 dispersion. The slab is Al66Ti18, with its lowest 48 atoms held, in a cell of 1.40 nm² by 25 Å, with a dipole correction. Its k-mesh is 2×2 shifted for structures and 3×3 shifted for energies, which are extrapolated from a Gaussian smearing of 0.2 eV. Each energy had a search for lower electronic states. rev-vdW-DF2's also tested for a magnet, and the other methods have spin only where it found one. In a bond or a structure the slab's atoms are marked (s) and the layer's (l), and z is from the slab's highest atom under the layer alone. Atoms count as bonded within 1.22 times the sum of their covalent radii plus 0.1 Å, and hollows of different stacking aren't told apart. Wavenumbers are with the slab held still, so by the reduced mass the stretch of a bond to one of its atoms is too low, by up to about half where that atom is much the lighter. The layer is held still too, so the stretch of a heavy atom's bond to one of its light atoms can be several times too low. The layer's copies are spectators, and whatever the equation names is added to them. Every structure has that same count, which stay whole on the slab but are arranged anew, and its energy is taken against the layer alone, as its own search arranged it, which needn't be the lowest way. What is added can squeeze the spectators into the rest of a small cell, which can cost more than on a wide face at this coverage. Only a metal atom that is added, bare or in a complex, may bond to spectators, and not if one of its ligands is their like. Any other bond to one counts as another species, and so as another step. Whether such a layer would form, or last at a process's temperature, isn't tested here.", "the_layer_alone_in_rev-vdW-DF2": {"copies_by_their_bonds": {"Cl to 2 Al": 8, "Cl to 1 Al": 3, "Cl to 2 Al and 1 Ti": 3, "Cl to 3 Al and 1 Ti": 2}, "it_rebuilds_the_face": "It moves atoms of the slab by up to about 1.7 Å."}, "known_errors": ["Against 9 binding energies of H, O and small molecules on Ru, Rh and Ir, derived from measurements, the mean absolute error was 0.33 eV (29% of the mean size) in rev-vdW-DF2, 0.49 (43%) in r²SCAN+rVV10, 0.33 (29%) in optB88-vdW and 0.29 (25%) in RPBE. In rev-vdW-DF2, all of them were too strong. RPBE's error is mostly that of NH₃ and two alkanes, which it binds too weakly or not at all. In rev-vdW-DF2, 7 differences between them of over 0.2 eV (0.61 on average) were 25% off, and 100% had the right sign. So rev-vdW-DF2 missed our pass mark (0.2 eV and 25%, with differences under 50% off and 85% right in sign). Trends between faces are barely tested. No measured case had a halogen, a precursor or a large ligand, or was on Mo or a compound.", "That check is of clean faces. Among spectators only two values were checked, water's binding among O on Ru and CO's barrier to burning among O on Rh (with 0.44 of a layer, against the measured 0.5), and the mean absolute error was 0.18 eV (20% of the mean size) in rev-vdW-DF2, 0.33 (37%) in r²SCAN+rVV10, 0.18 (21%) in optB88-vdW and 0.27 (30%) in RPBE. These are too few for a pass.", "A lower arrangement may exist. A fragment that is no step's reactant has seldom had such a start.", "Of 161 random states and tops on covered faces, a search twice as long from another seed found one lower by over 0.1 eV for 29 (18%), by 1.12 eV at most, and only a higher one for 25. It found one for 1 of the 2 that had none.", "In 14 random cases with no spin in the narrower cells, VASP's r²SCAN+rVV10 gave the saddles' heights over their two ends within 0.008 eV of this program's on average (1.0% of their mean size), and 0.04 eV at worst."], "search": "The learned potential PET-MAD relaxed 112 starts, and then 192 changes to the lowest. The starts brought the free molecule down onto the layer or into a hole in it, or took its poses from the clean face, so a lower form may lie behind a barrier. Some were set aside, as one of the slab's atoms left its site (32 starts); it left the surface (2 starts). Another learned potential relaxed the lowest again. DFT relaxed 5 of the proposed structures.", "reaction": "H2(g) → H2*", "its_energy_eV": {"covered": {"rev-vdW-DF2": -0.07, "r²SCAN+rVV10": -0.06, "optB88-vdW": -0.1, "RPBE": 0.02, "range": "0.12 eV, of values near zero (0.04 eV without RPBE)", "signs": "too near zero to tell"}, "clean": {"rev-vdW-DF2": -0.05, "r²SCAN+rVV10": -0.05, "optB88-vdW": -0.06, "RPBE": 0.01}}, "rise_from_the_clean_face_eV": {"rev-vdW-DF2": -0.02, "r²SCAN+rVV10": -0.01, "optB88-vdW": -0.03, "RPBE": 0.01, "range": "0.04 eV, of values near zero (0.02 eV without RPBE)", "signs": "too near zero to tell"}, "entrance": {"about": "A rough estimate of what it costs to get through the layer. PET-MAD pressed the molecule through the layer onto the slab and lifted it off in several ways, and DFT relaxed only the highest point of the lowest one or two, with the height of its centre held and springs that keep its bonds from stretching far, which can raise it. A point whose layer then moved by over 0.8 Å is passed over, so the easiest way in may be lower. It lay 1.9 Å from the slab. That is no saddle, it includes any rearranging of the layer, and the factor has no entropy. The layer moved by up to 0.5 Å in that relaxation, so a point further in may lie higher.", "above_the_free_molecule_eV": {"rev-vdW-DF2": 1.19, "r²SCAN+rVV10": 1.18, "optB88-vdW": 1.27, "RPBE": 1.62, "range": "0.44 eV, 33% of their mean size (0.09 eV without RPBE)", "signs": "agree"}, "°C": [200, 300, 400], "log10_Boltzmann_factor": {"rev-vdW-DF2": [-12.7, -10.5, -8.9], "r²SCAN+rVV10": [-12.5, -10.3, -8.8], "optB88-vdW": [-13.5, -11.2, -9.5], "RPBE": [-17.2, -14.2, -12.1], "range": [4.7, 3.9, 3.3], "range_without_RPBE": [1.0, 0.9, 0.7]}}, "in_rev-vdW-DF2": {"bonded": "it lies clear of the slab", "bonded_on_the_clean_face": "no bond to the slab", "bonds_to_the_slab_Å": "none, and the nearest contact is 4.43 Å", "own_bonds_Å": {"H1–H2": 0.75}, "bader_charge_e": 0.0, "bader_charges_e": {"H1": -0.0, "H2": 0.0}, "work_function_eV": {"the_layer_alone": 5.42, "with_it": 5.43}, "wavenumbers_cm-1": "59i 47i 127 147 169 4283", "to_the_nearest_spectators_Å": ["H2–Cl(l) 3.39", "H2–Cl(l) 3.41", "H2–Cl(l) 3.45"], "structure_Å": "H1 0.00 0.00 3.47; H2 -0.48 0.58 3.39; Cl(l) -0.21 0.73 0.02; Cl(l) -2.71 -0.96 1.32; Cl(l) -3.03 2.22 1.75"}, "doubts": ["Some of these results are doubtful; see the notes after them."], "notes_on_the_results": {"doubts": ["H2*, with the layer, moves an atom of the slab by about 1.67 Å, so it doesn't simply lie on the face as that was cut.", "In rev-vdW-DF2 1 of 5 starts of H2* didn't stay as they were. The lowest of those moved an atom of the surface by 2.7 Å, 0.44 eV below the given state, which may be short-lived."]}, "run_times": ["a search for a fragment's layers with the learned potential PET-MAD (108 atoms): 3,457 s on 16 vCPUs (AMD EPYC).", "anneals by molecular dynamics, and relaxations with a learned potential, and not DFT (100 atoms): 93 s on one shared H100.", "relaxations with a learned potential, and not DFT, 2 runs (100 to 102 atoms): 2 to 4 s each on one shared H100.", "rev-vdW-DF2 relaxation of a slab in our DFT code, 9 runs (100 to 102 atoms): 70 to 333 s each on 16 vCPUs (AMD EPYC, Intel Xeon).", "rev-vdW-DF2 single point on a slab in our DFT code, with a search for lower electronic states, 4 runs (100 to 102 atoms): 68 to 498 s each on 16 vCPUs (AMD EPYC, Intel Xeon).", "a search for a fragment's poses with the learned potential PET-MAD (86 atoms): 191 s on 16 vCPUs (Intel Xeon).", "a search for a fragment's poses among spectators with the learned potential PET-MAD (102 atoms): 2,158 s on 16 vCPUs (Intel Xeon).", "r²SCAN+rVV10 single point on a slab in our DFT code, with a search for lower electronic states, 3 runs (100 to 102 atoms): 136 to 411 s each on 16 vCPUs (AMD EPYC, Intel Xeon).", "optB88-vdW single point on a slab in our DFT code, with a search for lower electronic states, 3 runs (100 to 102 atoms): 38 to 98 s each on 16 vCPUs (AMD EPYC, Intel Xeon).", "RPBE single point on a slab in our DFT code, with a search for lower electronic states, 3 runs (100 to 102 atoms): 25 to 56 s each on 16 vCPUs (AMD EPYC, Intel Xeon).", "rev-vdW-DF2 force constants of an adsorbate by finite differences in our DFT code (102 atoms): 153 s on 16 vCPUs (AMD EPYC).", "rev-vdW-DF2 relaxation with a molecule's height held in our DFT code, with the learned potential PET-MAD choosing the steps, 2 runs (102 atoms): 65 to 154 s each on 16 vCPUs (AMD EPYC, Intel Xeon)."]}